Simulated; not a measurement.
{"formula": "Bi2Sn3Se6", "space_group": "R-3m", "property": "one free layer's structure and bands, and the energy to peel it off the crystal", "method": {"name": "r²SCAN+rVV10, with HSE06 for the gap that is marked so", "program": "dft", "known_error": "In our tests its exfoliation energies lay within the wide scatter of measurements for three crystals and 35% under the one measurement for a fourth, the gaps of 11 monolayers were on average a fifth narrower than tunnelling spectra give on a substrate (which itself narrows them), and the ionisation energies of three dichalcogenides were within 0.15 eV of the usual values on a substrate, so that with the narrow gaps their affinities came out 0.4 to 0.6 eV too large, while wide-gap BN's ionisation energy was 1.5 eV too small. Those tests were all without HSE06."}, "notes": ["The layer's other figures leave out spin–orbit coupling.", "The shortest contact between the crystal's layers is Se–Se.", "The layer was relaxed with about 14 Å of vacuum between its images, keeping its symmetry, and wasn't tested for distortions or unstable vibrations. Its cell is converged to about 0.3% by its stress, with any steps made between relaxations in fixed cells.", "The space group and the ground state are the bulk crystal's, as are the sizes of the errors in the later notes, though their warnings about the method hold for the layer too.", "The remaining notes are on the crystal's structure and ground state.", "Without spin–orbit coupling, the gap in r²SCAN+rVV10 of a compound of Pb, Bi or Po can be far wider than the real one, as it is in PbTe and Bi₂Te₃.", "With spin–orbit coupling a gap in r²SCAN+rVV10 is usually too narrow, so it needn't be nearer the real one than the gap without."], "caution": "Some of these results are doubtful; see the notes after them.", "values": {"exfoliation_energy_meV_per_Å2": 18.9, "exfoliation_energy_meV_per_atom": 26, "layer_band_gap_eV": 0.35, "layer_gap_is_direct": false, "layer_least_direct_gap_eV": 0.48, "layer_valence_top_at": "a point 0.1 of the way from Γ to K", "layer_conduction_bottom_at": "Γ", "layer_band_gap_hse06_eV": 0.47, "layer_band_gap_with_spin_orbit_eV": 0.14, "layer_ionisation_energy_eV": 5.28, "layer_electron_affinity_eV": 4.93, "layer_magnetic_order": "none", "layer_thickness_between_outermost_nuclei_Å": 17.43, "layer_strain_when_freed_percent": -0.2, "layer_spacing_in_the_crystal_Å": 20.15, "shortest_contact_between_layers_Å": 3.66}, "structure": {"free_layer": {"layer_group_in_its_standard_setting": "p-3m1", "cell": {"a": 4.182, "b": 4.182, "gamma": 120.0}, "columns": ["element", "x", "y", "height_Å"], "atoms": [["Bi", 0.6667, 0.3333, -7.202], ["Bi", 0.3333, 0.6667, 7.202], ["Sn", 0.3333, 0.6667, -3.529], ["Sn", 0.0, 0.0, 0.0], ["Sn", 0.6667, 0.3333, 3.529], ["Se", 0.3333, 0.6667, -8.716], ["Se", 0.0, 0.0, -5.252], ["Se", 0.6667, 0.3333, -1.752], ["Se", 0.3333, 0.6667, 1.752], ["Se", 0.0, 0.0, 5.252], ["Se", 0.6667, 0.3333, 8.716]], "relaxed_in": "r²SCAN+rVV10"}, "bulk_crystal": {"cell": {"a": 4.19, "c": 60.455}, "sites": [["Bi", "6c", 0, 0, 0.4522], ["Sn", "3a", 0, 0, 0], ["Sn", "6c", 0, 0, 0.2751], ["Se", "6c", 0, 0, 0.0867], ["Se", "6c", 0, 0, 0.1894], ["Se", "6c", 0, 0, 0.3623]], "relaxed_in": "r²SCAN+rVV10", "starting_structure": "a calculated one, made by putting other elements into a structure from the Materials Project or the Crystallography Open Database and relaxing it with the learned potential PET-OMat"}}, "ground_state": {"method": "r²SCAN+rVV10", "program": "dft", "energy_above_hull_meV_per_atom": 22, "magnetic_order": "none"}, "notes_on_the_results": {"notes": ["Where the edges lie is less sure than the gap, since other valleys may come close.", "In HSE06, by the DFT code, at the same positions and without spin–orbit coupling, the layer's gap is 0.47 eV, indirect by 0.11 eV. The crystal's gap in HSE06 is 0.43 eV.", "In the DFT code's r²SCAN+rVV10, the layer's gap is 0.14 eV with spin–orbit coupling and 0.35 eV without. The gaps alone don't show whether it has inverted the bands."]}, "run_times": {"this_property": ["r²SCAN+rVV10 single point, 7 runs (11 atoms): from 11 s (36 k-points, cell with vacuum) to 27 s (128 k-points) on 4 vCPUs (AMD EPYC), summing to 2.2 min.", "r²SCAN+rVV10 single point (11 atoms, 128 k-points): 17 s on 16 vCPUs (AMD EPYC).", "r²SCAN+rVV10 relaxation in a fixed cell, 3 runs (11 atoms, 64 k-points, cell with vacuum): from 9 s (4 steps) to 10 s (5 steps) on 16 vCPUs (AMD EPYC), summing to 29 s.", "r²SCAN+rVV10 single point with band energies, 6 runs (11 atoms, 64 k-points, cell with vacuum): from 9 s (bands at 34 k-points) to 15 s (bands at 52 k-points) on 16 vCPUs (AMD EPYC), summing to 73 s.", "HSE06 single point with band energies, 3 runs (11 atoms, 49 k-points): from 36 s (bands at 3 k-points) to 58 s (bands at 5 k-points, cell with vacuum) on 16 vCPUs (AMD EPYC), summing to 2.2 min.", "r²SCAN+rVV10+SOC single point with band energies, 2 runs (11 atoms, 36 k-points, cell with vacuum): 29 s (bands at 10 k-points) and 37 s (with a search for the band edges over many further k-points) on 16 vCPUs (AMD EPYC).", "Together these used 94 vCPU-minutes."]}}